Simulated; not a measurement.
{"material": "amorphous Sb₃₇Ge₂₇Te₃₆", "family": "selector and phase-change alloys", "design": {"base": "Te", "second": "Ge", "second_percent": 27, "third": "Sb", "third_percent": 37, "fourth": null, "fourth_percent": 0}, "nominal_atomic_percent": {"Ge": 27.0, "Sb": 37.0, "Te": 36.0}, "method": "One cell of this glass, which learned potentials quenched from the melt and DFT then relaxed. One cell's values scatter about the glass's. The melts were cooled under a load, which was chosen to bring six trial glasses near their measured densities. So fast a quench leaves more disorder than a real glass has, and the composition may really crystallise or unmix. VASP then calculated the cells in r²SCAN+rVV10 at one k-point, without spin. A learned potential proposes how the ions follow a strain or a field, and directions in which it slides are pinned. That can leave one cell's modulus a fifth too high. The moduli are Voigt's averages, an upper bound. Neighbours are counted within 0.4 Å of the sum of their covalent radii but not across four-membered rings, and their means are over the atoms. The mean bond length averages each kind of bond's median. The formation energy is from the elements' crystals and molecules, with no correction. The electrons' responses are plain r²SCAN's. The spectrum is of independent electrons on a finer mesh, with the empty bands raised by HSE06's shift. Tauc's line is fitted where α is 100,000 to 400,000 per cm. The index is at 1550 nm, from that spectrum alone. The index leaves out the defects' absorption, below the Tauc gap or under 0.25 eV in r²SCAN. A nearly gapless cell's index can be a fifth from the others'.", "check_against_measurements": {"summary": "Against measurements on chalcogenide films and glasses, this method's mean error, and its root-mean-square error in a change, were: density 3% low and 4% (32 cases, and 1 with no value); Young's modulus 14% low and 20% (32 cases); index 7% high and 11% (18 cases); dielectric constant κ 4% high and 24% (8 cases, and 2 with no value); Tauc gap 22% low and 29% (27 cases). Over amorphous materials of all sorts, they were 1% high and 2% for 50 bond lengths, and 1% high and 13% for 53 coordination numbers. Between like materials the Tauc gap did no better than predicting no change. There were too few cases to judge dielectric constant κ. No formation energy or thermal conductivity was compared.", "properties": {"density": {"bar": "met", "least_change_taken_as_resolved": "10%"}, "Young's modulus": {"bar": "missed, with an error in a change of 20%, against a bar of 13% and 44% for predicting no change", "least_change_taken_as_resolved": "22%"}, "refractive index": {"bar": "missed, with an error in a change of 11%, against a bar of 3.5% and 22% for predicting no change", "least_change_taken_as_resolved": "13%"}, "mean bond length": {"bar": "missed, with an error in a change of 2.7% among films, against a bar of 2% and 22% for predicting no change", "least_change_taken_as_resolved": "4%"}, "mean coordination number": {"bar": "missed, with an error in a change of 13% (15% among films), against a bar of 10% and 69% for predicting no change", "least_change_taken_as_resolved": "17%"}}, "failed": {"Tauc gap, between like materials": "an error in a change of 29%, against a bar of 9% and 24% for predicting no change"}}, "atoms_in_the_cell": {"Ge": 26, "Sb": 36, "Te": 35}, "density_g_per_cm3": 5.959, "youngs_modulus_gpa": 32.72, "mean_coordination": 3.072, "mean_bond_length_angstrom": 2.817, "formation_energy_ev_per_atom": 0.068, "refractive_index": 5.346, "bulk_modulus_gpa": 26.755, "shear_modulus_gpa": 12.622, "hse06_gap_between_levels_at_gamma_ev": 0.333, "failures": ["It gave no response to a field. Its gap in r²SCAN is under 0.25 eV, which is too narrow for a finite field."], "structure_from_the_learned_potential": {"cubic_cell_side_angstrom": 14.351, "positions_angstrom": {"Ge": [[10.066, 14.349, 2.262], [13.805, 9.32, 14.175], [11.019, 0.7, 11.067], [14.204, 6.702, 10.694], [3.396, 11.892, 12.494], [10.484, 5.82, 4.341], [13.822, 6.3, 2.27], [11.587, 3.601, 4.508], [4.224, 8.94, 4.061], [14.034, 12.654, 11.828], [10.975, 12.689, 10.119], [0.68, 11.382, 2.733], [12.026, 6.262, 11.666], [13.173, 2.575, 6.187], [3.425, 4.531, 0.38], [8.39, 6.338, 10.722], [3.741, 13.004, 5.073], [6.817, 5.34, 14.215], [5.143, 8.477, 11.636], [8.875, 12.098, 9.002], [0.809, 0.304, 0.537], [10.687, 3.952, 0.446], [7.174, 7.768, 6.848], [5.19, 0.444, 1.982], [8.882, 5.948, 6.204], [9.249, 1.836, 0.709]], "Sb": [[1.473, 7.663, 12.551], [8.482, 11.425, 5.021], [11.151, 12.263, 4.396], [11.713, 3.636, 11.974], [6.171, 4.604, 3.902], [8.425, 13.68, 6.908], [2.831, 13.654, 9.947], [3.811, 1.273, 11.787], [2.096, 1.662, 8.368], [5.435, 13.648, 8.62], [11.989, 10.434, 6.479], [10.884, 5.806, 8.004], [13.116, 6.9, 6.584], [11.255, 0.148, 6.661], [12.514, 3.359, 9.041], [1.607, 8.326, 5.049], [10.514, 7.783, 10.078], [0.814, 1.332, 4.656], [0.602, 4.672, 6.566], [0.319, 2.839, 12.164], [3.586, 6.43, 10.863], [3.794, 3.065, 4.673], [7.701, 3.559, 6.229], [2.354, 7.777, 7.848], [6.588, 11.064, 0.965], [14.113, 8.573, 8.82], [6.085, 1.742, 9.968], [3.187, 10.469, 8.487], [0.899, 4.453, 9.822], [1.545, 13.652, 6.537], [5.817, 9.733, 9.407], [10.61, 12.795, 0.083], [6.755, 12.123, 10.664], [12.824, 12.645, 8.237], [11.975, 7.903, 3.821], [9.944, 8.397, 1.575]], "Te": [[4.891, 4.42, 12.476], [5.115, 13.862, 13.582], [1.507, 10.183, 10.885], [8.676, 3.95, 11.634], [12.081, 10.84, 1.75], [4.975, 6.695, 5.597], [12.154, 7.082, 14.171], [13.818, 0.942, 9.898], [12.695, 3.39, 2.149], [4.486, 3.244, 8.229], [7.396, 7.72, 12.746], [1.563, 5.463, 3.994], [9.867, 1.739, 8.786], [4.79, 6.456, 1.439], [3.017, 2.379, 1.957], [11.914, 10.897, 11.792], [0.942, 5.09, 14.129], [13.826, 14.015, 2.831], [3.356, 12.291, 2.607], [6.574, 6.065, 8.893], [9.303, 9.887, 7.653], [9.087, 5.562, 2.095], [9.444, 2.108, 4.471], [6.793, 2.639, 1.321], [5.425, 0.715, 4.997], [4.231, 9.655, 13.788], [8.76, 10.736, 13.557], [5.015, 10.83, 5.962], [8.808, 0.535, 12.743], [7.703, 13.233, 2.721], [7.212, 8.884, 2.673], [1.127, 8.579, 1.801], [0.52, 10.978, 5.456], [1.152, 12.059, 14.065], [12.779, 0.285, 13.551]]}}, "structure_relaxed_by_dft": {"cubic_cell_side_angstrom": 14.41, "positions_angstrom": {"Ge": [[10.258, 0.076, 2.456], [13.899, 9.41, 14.059], [11.05, 0.807, 11.143], [14.304, 6.621, 10.73], [3.468, 11.935, 12.419], [10.529, 5.939, 4.268], [13.757, 6.584, 2.367], [11.631, 3.704, 4.494], [4.32, 8.886, 4.049], [14.018, 12.838, 11.858], [10.968, 12.865, 10.165], [0.746, 11.399, 2.731], [12.105, 6.23, 11.709], [13.319, 2.773, 6.149], [3.396, 4.598, 0.485], [8.426, 6.323, 10.815], [3.766, 13.009, 4.999], [6.842, 5.412, 14.288], [5.051, 8.464, 11.666], [8.861, 12.269, 9.06], [0.844, 0.307, 0.537], [10.789, 3.774, 0.452], [7.183, 7.812, 6.934], [5.325, 0.499, 1.941], [8.918, 6.065, 6.15], [9.333, 1.71, 0.679]], "Sb": [[1.589, 7.567, 12.599], [8.413, 11.569, 5.126], [11.191, 12.108, 4.556], [11.798, 3.608, 12.216], [6.204, 4.627, 3.97], [8.541, 13.873, 6.941], [2.843, 13.717, 9.916], [3.895, 1.325, 11.744], [1.928, 1.648, 8.38], [5.409, 13.711, 8.588], [11.9, 10.352, 6.75], [10.889, 5.818, 8.009], [13.148, 6.903, 6.608], [11.38, 14.385, 6.505], [12.501, 3.294, 8.798], [1.734, 8.362, 5.091], [10.558, 7.767, 10.113], [0.794, 1.305, 4.636], [0.693, 4.747, 6.662], [0.328, 2.859, 12.313], [3.552, 6.239, 10.84], [3.874, 3.041, 4.766], [7.738, 3.665, 6.332], [2.404, 7.823, 7.941], [6.533, 10.997, 1.053], [14.161, 8.51, 8.831], [6.102, 1.818, 9.819], [3.136, 10.548, 8.575], [1.194, 4.397, 10.022], [1.546, 13.661, 6.461], [5.783, 9.814, 9.447], [10.608, 12.733, 0.054], [6.73, 12.213, 10.699], [12.872, 12.644, 8.32], [11.839, 8.207, 3.827], [10.006, 8.443, 1.509]], "Te": [[4.866, 4.342, 12.66], [5.138, 13.977, 13.589], [1.58, 10.144, 11.011], [8.653, 4.023, 11.943], [12.33, 10.774, 1.5], [4.973, 6.699, 5.647], [12.251, 7.18, 14.143], [13.827, 0.961, 10.051], [12.759, 3.239, 2.169], [4.299, 3.275, 8.182], [7.362, 7.774, 12.755], [1.465, 5.532, 4.019], [9.977, 1.969, 8.889], [4.804, 6.549, 1.486], [3.106, 2.373, 1.998], [11.753, 11.16, 12.045], [0.907, 5.111, 14.32], [13.9, 13.96, 2.803], [3.32, 12.497, 2.483], [6.671, 5.971, 8.916], [9.219, 9.936, 7.833], [9.195, 5.571, 1.966], [9.491, 2.156, 4.514], [6.914, 2.656, 1.214], [5.503, 0.651, 4.97], [4.268, 9.743, 13.892], [8.621, 10.777, 13.605], [5.03, 10.834, 5.943], [8.829, 0.46, 12.787], [7.878, 13.276, 2.734], [7.283, 8.796, 2.746], [1.134, 8.59, 1.738], [0.495, 11.037, 5.442], [1.222, 12.145, 13.984], [12.826, 0.255, 13.642]]}}, "run_times": ["melt and quench on a learned NEP in LAMMPS, and an anneal on PET-MAD-S 1.6, 6 runs (97 to 103 atoms): 793 to 879 s each on 4 vCPUs (AMD EPYC).", "r²SCAN+rVV10 relaxation in VASP, 6 runs (97 to 103 atoms): 616 to 933 s each on 16 vCPUs (AMD EPYC, Intel Xeon).", "r²SCAN response to a field in VASP, with no result, 2 runs: 59 to 64 s each on 16 vCPUs (AMD EPYC).", "r²SCAN+rVV10 elastic constants in VASP, 6 runs (97 to 103 atoms): 690 to 1,100 s each on 16 vCPUs (AMD EPYC, Intel Xeon).", "HSE06 levels in VASP, 4 runs (97 to 103 atoms): 133 to 244 s each on 16 vCPUs (AMD EPYC, Intel Xeon).", "r²SCAN optical spectrum in VASP, 4 runs (97 to 103 atoms): 364 to 557 s each on 16 vCPUs (AMD EPYC).", "r²SCAN response to a field in VASP, 2 runs (97 to 103 atoms): 1,710 to 1,745 s each on 16 vCPUs (Intel Xeon).", "r²SCAN+rVV10 force constants in VASP, 2 runs (97 to 103 atoms): 494 to 683 s each on 16 vCPUs (AMD EPYC)."]}